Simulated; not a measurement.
{"property": "core-level binding energies and their shifts (XPS)", "surface": "Si₀.₅Ge₀.₅(100)-(2×1), with one Cl on each dimer atom", "species": "H2O2 (hydrogen peroxide), after a reaction on the surface. It is split into 2 × OH (bonded to the surface's Si). Within the adsorbate 1 O–O bond opened. Within the slab 1 Si–Si bond opened.", "structure_from": "r²SCAN+rVV10 in our DFT code relaxed it, after a search with a learned potential. That search was for the whole adsorbate and met this product on the way, so other products may lie lower, and the barrier to it wasn't calculated. In that functional it lies at -4.40 eV from the clean slab and the free adsorbate.", "series": ["Core levels of the products of the adsorption of oxidants on Si₀.₅Ge₀.₅(100)-(2×1), with one Cl on each dimer atom, changing the oxidant", "Core levels of the products of the adsorption of H2O2 on Si₀.₅Ge₀.₅(100), changing how the surface is ended"], "slab": "The slab was cut from the bulk crystal, with 7 atomic layers and an H-capped back. The lowest 2 layers and their H are held. Here its cell has 28 Si, 28 Ge, 18 H, 8 Cl and 2 O in all, on 1.22 nm², which makes 0.82 of the added species per nm². The alloy is one random arrangement, with each layer half Ge and every dimer Si–Ge, whereas Ge gathers at a real face.", "definition": "A binding energy is the energy that takes one electron out of that atom's core shell, with the other electrons relaxed and the nuclei held, as in the main line of an X-ray photoelectron spectrum (XPS). It counts from the clean face's vacuum level, with the substrate's own lines held where they are on the clean face, as spectra are aligned in practice. A measured spectrum counts from the sample's Fermi level, and so lies several eV lower, so it's the distances between the lines here, the substrate's included, that compare with one. A shift is this line less the other, so that a positive one is a higher binding energy. Its initial-state part is the change in the depth of the shell's Kohn–Sham level without a hole, and its final-state part is the rest, which is negative where the hole is better screened. Satellites, multiplets and vibrations are left out.", "method": "Plane-wave PAW DFT in VASP 6.6.1, in r²SCAN, HSE06 and PBEsol, all on that one structure, with a cutoff of 450 eV, real-space projectors, Gaussian smearing of 0.05 eV, a shifted 2×2 mesh, and the Coulomb kernel cut off across the vacuum. The PAW files are Si_GW, Ge_d, H, Cl_GW and O. Each energy is the difference of two self-consistent total energies, with and without the hole (ΔSCF). The hole is spherical and has no spin, and the rest of the core is frozen. The runs have no spin. The electron leaves the slab. Our own classical correction turns the thin slab, with a hole in every cell, into a thick solid with one hole. It treats the hole as a charge in a layered dielectric (after Komsa and Pasquarello, Phys. Rev. Lett. 110, 095505, 2013), whose permittivity is the slab's own answer to a field in r²SCAN. With a hole the bands' fillings are held, with few or no empty bands, so VASP's warnings of too few bands and of their order are expected. The energy is minimised until a step gains under 3 meV, or for at most 16 steps (twice, if those still gain over 30), in PBEsol from the ground state's orbitals, and then in each other functional from the last one's. That aims at the state which grows out of the ground state, though where the hole pulls an empty level down, electrons can drift into it. Ge's 3d shell is in the valence, so a hole in its 3p shell stands in for one in 3d. HSE06 took one point of that mesh, plus r²SCAN's change from there to the whole mesh. Charges are Bader's, from critic2, and count the hole's own. They're only a rough guide to a shift, since a hole makes its atom's basin swell, and the border between two atoms of one element moves easily. So a species' gain of Bader electrons overstates what the hole draws from the slab, most of all where its atom is bonded to the surface. A bond here is a distance within about 0.4 Å of the sum of two covalent radii.", "scale": "The calculation gives only differences, so each functional is made to match one measured line of each element, which no shift depends on: O 1s at 539.9 eV in H2O gas (as given by Ozaki et al., 2016); Si 2p3/2 at 107.1 eV in SiH4 gas (our estimate from the 107.3 eV that Ozaki et al., 2016 give for Si 2p, which we take for the doublet's centre); Ge 3d5/2 at 36.85 eV in GeH4 gas (our estimate from the unresolved doublet's 36.9 eV in Perry and Jolly, 1973, on a later calibration).", "known_errors": "Our lab check was on bare and ended faces of Si, Ge, diamond and SiC, small organic molecules on Si and Ge, and bare III–V faces. r²SCAN missed 31 measured shifts between two lines of one element in one sample by 0.12 eV on average, or 25% of their mean size (HSE06 by 0.12 eV and PBEsol by 0.14 eV), and by 0.6 at most, and had the right sign in 24 of the 25 of 0.2 eV or more. It missed 6 distances between lines of unlike elements by 0.17 eV on average, or 0.06% (HSE06 by 0.16 eV and PBEsol by 0.24 eV), and by 0.3 at most. In a change of those from one species or surface to another it missed by 0.23 eV, or 25% of the changes' mean size. That met our own marks. On the molecules by which we chose the PAW files, r²SCAN's shifts differed on average from those of all-electron PySCF, whose whole core relaxes, by 0.03 eV for O (2%; 8 molecules; 0.05 eV in the final-state part alone), 0.18 eV for Si (7%; 6 molecules; 0.11 eV in the final-state part alone) and 0.04 eV for Ge (1%; 5 molecules; 0.10 eV in the final-state part alone). In tests on a few insulators and semiconductors, a line moved by 0.03 eV on average and 0.16 at most with the holes twice as far apart, at the same coverage (21 holes, in PBEsol); by 0.03 eV on average and 0.10 at most with a thicker slab (9 holes, in PBEsol); by 0.01 eV on average and 0.08 at most with a finer k-mesh (15 holes, in PBEsol); by 0.03 eV on average and 0.13 at most with a cutoff of 600 eV and exact projectors (9 holes, in r²SCAN). Between our thin slabs of one compound, the distance of the substrate's own lines from each other varies by up to about 0.4 eV (0.7 in SrTiO₃). No shift of a surface species from a free molecule was checked against measurements, and such a one also has the error of the face's vacuum level. The lines are for this coverage, and include the field of the species in the other cells. In three PBEsol tests outside metals, a quarter of the coverage moved a line by 0.14 to 0.37 eV, or 14 to 27% of the species' change to the vacuum level. A line also depends on its structure: bonds 0.02 Å shorter moved one molecule's Hf 4f by 0.22 eV.", "substrate": {"about": "Its own lines are of a hole on one atom near the clean slab's middle, which is only 6 Å under its outermost atoms, moved by their initial-state shifts to the mean of that element's atoms there.", "binding_energy_eV": {"Si 2p3/2": {"r²SCAN": 105.31, "HSE06": 105.43, "PBEsol": 105.36}, "Ge 3d5/2": {"r²SCAN": 34.98, "HSE06": 35.11, "PBEsol": 34.96}}, "standard_deviation_of_those_atoms'_levels_in_r²SCAN_eV": {"Si": 0.14, "Ge": 0.1}, "electronic_permittivity_in_the_slab's_middle_in_r²SCAN": 12.5, "change_of_the_vacuum_level_from_the_clean_face's_in_r²SCAN_eV": -0.23}, "lines": [{"line": "O 1s", "atom": "O1", "which_is": "O in OH, bonded to H, and to 2 Si of the surface", "atoms_like_it_with_itself": 1, "bond_lengths_ang": {"H": [0.98], "surface Si": [1.7, 2.06]}, "height_over_the_clean_face's_outermost_heavy_atom_ang": -2.3, "binding_energy_eV": {"r²SCAN": 538.49, "HSE06": 538.46, "PBEsol": 538.37}, "shifts": [{"from": "free H2O2's O bonded to H and O", "eV": {"r²SCAN": -2.39, "HSE06": -2.43, "PBEsol": -2.6}, "initial-state_part_in_r²SCAN_eV": 0.99, "final-state_part_in_r²SCAN_eV": -3.38}], "in_r²SCAN": {"bader_charge_without_and_with_the_hole_e": [-1.54, -0.96], "species'_gain_of_bader_electrons_with_the_hole": 0.27, "correction_for_the_hole's_images_already_included_eV": 2.39}}, {"line": "O 1s", "atom": "O2", "which_is": "O in OH, bonded to H, and to Si of the surface", "atoms_like_it_with_itself": 1, "bond_lengths_ang": {"H": [0.96], "surface Si": [1.66]}, "height_over_the_clean_face's_outermost_heavy_atom_ang": -0.1, "binding_energy_eV": {"r²SCAN": 537.89, "HSE06": 537.86, "PBEsol": 537.83}, "shifts": [{"from": "free H2O2's O bonded to H and O", "eV": {"r²SCAN": -2.99, "HSE06": -3.04, "PBEsol": -3.14}, "initial-state_part_in_r²SCAN_eV": -0.28, "final-state_part_in_r²SCAN_eV": -2.71}], "in_r²SCAN": {"bader_charge_without_and_with_the_hole_e": [-1.44, null], "species'_gain_of_bader_electrons_with_the_hole": 0.25, "correction_for_the_hole's_images_already_included_eV": 2.62}}, {"line": "Si 2p3/2", "atom": "Si3", "which_is": "surface Si bonded to Cl, Si and Ge, and to 2 O of the species", "atoms_like_it_with_itself": 1, "bond_lengths_ang": {"Cl": [2.16], "Si": [2.41], "Ge": [2.48], "species O": [1.66, 2.06]}, "height_over_the_clean_face's_outermost_heavy_atom_ang": -1.3, "binding_energy_eV": {"r²SCAN": 107.03, "HSE06": 107.16, "PBEsol": 106.9}, "shifts": [{"from": "the substrate's own line", "eV": {"r²SCAN": 1.72, "HSE06": 1.72, "PBEsol": 1.54}, "initial-state_part_in_r²SCAN_eV": 1.15, "final-state_part_in_r²SCAN_eV": 0.57}], "in_r²SCAN": {"bader_charge_without_and_with_the_hole_e": [1.78, 1.03], "correction_for_the_hole's_images_already_included_eV": 2.43}}, {"line": "Si 2p3/2", "atom": "Si4", "which_is": "surface Si bonded to 2 Si and Ge, and to O of the species", "atoms_like_it_with_itself": 1, "bond_lengths_ang": {"Si": [2.34, 2.36], "Ge": [2.38], "species O": [1.7]}, "height_over_the_clean_face's_outermost_heavy_atom_ang": -3.5, "binding_energy_eV": {"r²SCAN": 106.14, "HSE06": 106.26, "PBEsol": 106.11}, "shifts": [{"from": "the substrate's own line", "eV": {"r²SCAN": 0.83, "HSE06": 0.83, "PBEsol": 0.74}, "initial-state_part_in_r²SCAN_eV": 0.5, "final-state_part_in_r²SCAN_eV": 0.33}], "in_r²SCAN": {"bader_charge_without_and_with_the_hole_e": [0.71, -0.18], "correction_for_the_hole's_images_already_included_eV": 2.33}}], "agreement_of_the_functionals": {"shifts_whose_sign_they_agree_on": 4, "shifts_whose_sign_they_disagree_on": 0, "their_mean_span": "0.16 eV, or 8% of the shifts' mean size"}, "clean_face's_top_atoms'_binding_energies_in_r²SCAN_eV": ["Si bonded to Cl and 3 Ge, 2.0 Å deep: 106.12", "Si bonded to Cl, Si and 2 Ge, 2.1 Å deep: 106.08", "Si bonded to Cl, 2 Si and Ge, 2.1 Å deep: 106.07"], "structure": {"about": "In Å, with z along the outward normal. The atoms with lines are numbered, and the rest of the species and the slab's nearest atoms follow.", "cell_ang": [[11.067, 0.0, 0.0], [0.0, 11.067, 0.0], [0.0, 0.0, 22.0]], "atoms": ["O1 0.00 0.00 0.00", "O2 -0.53 -0.65 2.15", "Si3 -0.29 -1.79 0.98", "Si4 0.97 0.71 -1.20", "H -0.76 -1.01 3.02", "H -0.11 0.57 0.79", "Cl -0.61 -3.44 2.35", "Si 2.17 -0.82 -2.51", "Si -0.52 2.07 -2.42", "Ge 2.79 1.49 0.13", "Si -1.86 -2.29 -0.78", "Ge 1.78 -2.99 0.33", "Cl 1.92 1.82 2.10"]}, "run_times": ["the ground state of a slab in VASP, in PBEsol and then r²SCAN, with its answer to a field (84 atoms): 820 s on 16 vCPUs (AMD EPYC).", "the ground state of a slab in VASP, in PBEsol and then r²SCAN and then HSE06 (84 atoms): 1,645 s on 16 vCPUs (AMD EPYC).", "a core hole of a slab in VASP, in PBEsol and then r²SCAN, 4 runs (84 atoms): 352 to 537 s each on 16 vCPUs (AMD EPYC).", "a core hole of a slab in VASP, in PBEsol and then r²SCAN and then HSE06, 4 runs (84 atoms): 688 to 942 s each on 16 vCPUs (AMD EPYC)."]}